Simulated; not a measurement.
{"formula": "Sc6MgAl", "space_group": "P4/mmm", "property": "Bader charges", "method": {"name": "r²SCAN, with Bader's analysis of the density", "program": "our DFT code", "known_error": "In our tests on over 100 crystals, our DFT code's and VASP's mean charges of an element differed by 0.01 e in the median, and by about 0.3 e at most, in perchlorates, where our DFT code's match a calculation with all the electrons."}, "notes": ["Sites are numbered by element in the order of the structure's list, and are given only where an element's atoms differ by 0.05 e or more.", "A Bader charge is not an oxidation state: in a salt it's usually smaller, and in an alloy it also counts how the atoms share the space.", "Our own script averages the atoms' charges, and gives any maximum of the density on a bond between two like atoms of a non-metal or metalloid to those atoms.", "Electrons between the atoms, as in an electride, count as an atom's unless the density has a maximum there.", "The remaining notes are on the crystal's structure and ground state.", "r²SCAN can give a metal moments that are too large, or that the real one lacks, and can choose the wrong order."], "structure": {"cell": {"a": 4.5, "c": 9.132}, "sites": [["Sc", "1a", 0, 0, 0], ["Sc", "1b", 0, 0, 0.5], ["Sc", "4i", 0, 0.5, 0.2615], ["Mg", "1c", 0.5, 0.5, 0], ["Al", "1d", 0.5, 0.5, 0.5]], "relaxed_in": "r²SCAN", "starting_structure": "a calculated one from the Alexandria database"}, "values": {"mean_charges_e": {"Sc": 0.59, "Mg": -1.06, "Al": -2.46}, "charges_of_unlike_sites_e": {"Sc1": 0.66, "Sc2": -0.09, "Sc3": 0.74}, "mean_basin_volumes_Å3": {"Sc": 19.6, "Mg": 29.9, "Al": 37.8}}, "ground_state": {"method": "r²SCAN", "program": "our DFT code", "energy_above_hull_meV_per_atom": 48, "magnetic_order": "ferromagnetic"}, "run_times": {"this_property": ["Our DFT code, r²SCAN single point with Bader charges (8 atoms, 486 k-points, spin-polarised): 66 s on 4 vCPUs (AMD EPYC)."]}}